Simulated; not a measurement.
{"formula": "Fe2O3", "space_group": "R-3c", "property": "the elastic constants, and the bulk, shear and Young's moduli, in a hybrid", "method": {"name": "small strains in a hybrid, starting from the crystal as relaxed in HSEsol", "program": "dft", "run_in": "HSEsol", "as_run": ["The DFT code strained the relaxed crystal in HSEsol. Its stresses aren't corrected for its coarse k-mesh, since we make no such correction for a magnetic insulator."], "in_general": "The crystal is strained slightly along each independent direction, in the hybrid that relaxed it and its own magnetic order. Each cell's atoms are relaxed on a coarse k-mesh, and r²SCAN's change of stress on a fine one corrects for that, except in a magnetic or correlated insulator, or where a strain nearly closes r²SCAN's gap. The moduli are Hill's means at 0 K. The DFT code relaxes the crystal and each strained cell's atoms, and gives the stresses. Our own scripts combine them and fit the constants."}, "notes": ["The DFT code strained the relaxed crystal in HSEsol. Its stresses aren't corrected for its coarse k-mesh, since we make no such correction for a magnetic insulator."], "values": {"bulk_modulus_in_GPa": 233, "shear_modulus_in_GPa": 98, "Young's_modulus_in_GPa": 258}, "structure": {"cell": {"a": 4.988, "c": 13.626}, "sites": [["Fe", "12c", 0, 0, 0.1446], ["O", "18e", 0.3059, 0, 0.25]], "relaxed_in": "HSEsol", "starting_structure": "a measured one from the Crystallography Open Database"}, "notes_on_the_results": {"notes": ["Elastic constants in GPa (atoms relaxed under strains of about 1%, x along a and y in the plane of a and b): C₁₁ = 389, C₁₂ = 187, C₁₃ = 154, C₃₃ = 341, C₄₄ = 94.2, C₁₄ = 14.7.", "A polycrystal, by Hill's mean: bulk modulus 233 GPa, shear modulus 98.2 GPa, Young's modulus 258 GPa, Poisson's ratio 0.32."]}, "run_times": {"this_calculation": ["HSEsol relaxation in a fixed cell for the elastic constants, 5 runs (10 atoms, 4×4×4 k-mesh, spin-polarised): from 49 s (2 steps) to 8.0 min (5 steps) on 16 vCPUs (Intel Xeon), summing to 27 min."]}}